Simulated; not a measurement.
{"formula": "Sc3Ir2PdSn3", "space_group": "P-62m", "property": "electron–phonon coupling and superconductivity", "method": {"name": "Harmonic phonons and their coupling to the electrons by linear response in PBEsol, with spin–orbit coupling, and then the isotropic Eliashberg equations, with an assumed μ* of 0.13, the conventional value (arXiv:cond-mat/9604124), which we take at the phonons' root mean square energy", "program": "dft", "known_error": "In our tests on 11 heavy superconductors it gave 0.4 to 3.4 times the measured transition temperatures, and typically 0.8 times."}, "notes": ["The mesh of phonons stands for a supercell 13 Å wide. The electrons' smearing of 0.4 eV, with which the phonons were calculated, can hide a weak charge-density wave. For the sums over the Fermi surface, the phonons and their coupling were interpolated onto a much denser mesh.", "A transition temperature of zero means that none was found down to 0.1 K.", "It's in PBEsol since we don't run r²SCAN's linear response with spin–orbit coupling."], "caution": "Some of these results are doubtful; see the notes after them.", "values": {"electron_phonon_coupling_lambda": 0.18, "lambda_by_the_element_that_moves": {"Sc": 0.05, "Ir": 0.04, "Pd": 0.03, "Sn": 0.06}, "three_lowest_branches_share_of_lambda_percent": 35, "most_strongly_coupled_share_of_the_zone_that_gives_half_of_lambda_percent": 21, "superconducting_temperature_K": 0.0, "superconducting_temperature_at_other_mu_star_K": {"0.10": 0, "0.16": 0}, "superconducting_temperature_anisotropic_K": 0.0, "sommerfeld_coefficient_with_phonon_enhancement_mJ_per_K2_per_mol_of_formula_units": 4.7, "states_of_both_spins_at_fermi_level_per_eV_per_atom": 0.19, "plasma_energy_eV": 2.1, "root_mean_square_fermi_speed_1e6_m_per_s": 0.41, "coupling_weighted_logarithmic_mean_phonon_energy_meV": 13, "coupling_weighted_root_mean_square_phonon_energy_meV": 18, "lambda_times_mean_square_phonon_energy_meV2": 55, "phonon_energy_below_which_half_of_lambda_lies_meV": 14, "highest_phonon_energy_meV": 36}, "structure": {"cell": {"a": 7.629, "c": 3.343}, "sites": [["Sc", "3f", 0.3922, 0, 0], ["Ir", "2d", "1/3", "2/3", 0.5], ["Pd", "1a", 0, 0, 0], ["Sn", "3g", 0.7175, 0, 0.5]], "relaxed_in": "r²SCAN", "starting_structure": "a calculated one from the Open Quantum Materials Database"}, "ground_state": {"method": "r²SCAN", "program": "dft", "energy_above_hull_meV_per_atom": 0, "magnetic_order": "none"}, "notes_on_the_results": {"notes": ["The values aren't for the structure given, but for the one to which it relaxes again in PBEsol without spin–orbit coupling, where its volume is 2.2% smaller.", "With an eighth of the points on the mesh for the Fermi surface, λ comes out 1% lower. The full mesh's density of states is within 3% of the converged one. The phonons' own mesh wasn't refined."]}, "run_times": {"this_property": ["PBEsol single point, 2 runs (9 atoms): 9 s (63 k-points) and 26 s (735 k-points) on 4 vCPUs (Intel Xeon).", "PBEsol relaxation (9 atoms, 275 k-points, 6 steps): 29 s on 4 vCPUs (Intel Xeon).", "PBEsol+SOC DFPT electron–phonon coupling with its ground state, Boltzmann resistivity and Eliashberg equations (9 atoms, 432 k-points, 16-point q-mesh, 5,488-point fine k- and q-mesh): 44 min on 60 vCPUs (Intel Xeon).", "Together these used 44 vCPU-hours."]}}